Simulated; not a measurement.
{"formula": "Y2Rh5CuSi2", "space_group": "P4/mbm", "property": "electric field gradients and quadrupole couplings", "method": {"name": "r²SCAN", "program": "dft", "known_error": "In our tests on 74 crystals, 83 quadrupole couplings of various elements lay typically 10% from the measured ones, and within 25% four times in five, though small ones can be far off."}, "notes": ["The gradients are for atoms at rest. Vzz is the tensor's principal value of largest size. A coupling is the size of eQVzz/h, for the isotope's tabulated quadrupole moment Q (Stone, IAEA, INDC(NDS)-0833, 2021). A site's number counts its element's sites in the structure's order."], "caution": "Some of these results are doubtful; see the notes after them.", "values": {"sites": {"Y": {"Vzz_1e21_V_per_m2": -6.37, "asymmetry": 0.78}, "Rh1": {"Vzz_1e21_V_per_m2": -5.97, "asymmetry": 0.12}, "Rh2": {"Vzz_1e21_V_per_m2": -2.72, "asymmetry": 0.32}, "Cu": {"Vzz_1e21_V_per_m2": 0.73, "asymmetry": 0.0, "Vzz_axis": "along c", "isotope": "63Cu", "quadrupole_coupling_size_MHz": 3.86, "highest_NQR_line_MHz": 1.93}, "Si": {"Vzz_1e21_V_per_m2": -1.2, "asymmetry": 0.65}}}, "structure": {"cell": {"a": 9.663, "c": 3.385}, "sites": [["Y", "4g", 0.1737, 0.6737, 0], ["Rh", "2c", 0, 0.5, 0.5], ["Rh", "8j", 0.0676, 0.2093, 0.5], ["Cu", "2a", 0, 0, 0], ["Si", "4g", 0.3736, 0.8736, 0]], "relaxed_in": "r²SCAN", "starting_structure": "a calculated one from the Alexandria database"}, "ground_state": {"method": "r²SCAN", "program": "dft", "energy_above_hull_meV_per_atom": 60, "magnetic_order": "none"}, "notes_on_the_results": {"notes": ["By Löwdin's projections, Cu's d orbitals hold 9.73 electrons, and dxy + dx²−y² − (dxz + dyz)/2 − dz² is −0.01, with z along the axis of Vzz. These counts move charge from anions to cations, so they compare only between sites with like neighbours, and to about 0.03 electron. A positive imbalance makes Vzz more positive, but uneven p orbitals, which aren't counted, often outweigh it.", "At Y, Rh1, Rh2 and Si, a coarser mesh of k-points may change the gradient by up to a quarter, or by 0.04 × 10²¹ V/m² where it is small."]}, "run_times": {"this_property": ["r²SCAN single point with electric field gradients, 2 runs (20 atoms): 8 s (288 k-points) and 31 s (600 k-points) on 16 vCPUs.", "r²SCAN single point (20 atoms, 288 k-points): 12 s on 16 vCPUs (AMD EPYC).", "Together these used 14 vCPU-minutes."]}}